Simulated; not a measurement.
{"formula": "Cd5SeS4", "space_group": "R3m", "property": "point defect", "of": {"defect": "N on S's site", "site": ["S", "3a", 0, 0, 0.2461]}, "method": {"name": "HSE06 supercell at one k-point, with the atoms held where r²SCAN+rVV10 left them after a search in PBEsol, and corrected for its size", "program": "VASP 6.6.1, with our DFT code for the band gap and the permittivities, and pydefect 0.10.1 for the correction", "known_error": "Only two deep acceptors' levels were checked, which were 0.06 and 0.13 eV deeper than measured; it binds localised holes less deeply than our study in r²SCAN, by up to 2 eV in the widest gaps."}, "notes": ["Only the nearest neighbours are listed, so longer bonds may be left out.", "The remaining notes are on the crystal's structure and ground state.", "The gap in r²SCAN+rVV10 is typically 20 to 30% too narrow, by our tests."], "caution": "Some of these results are doubtful; see the notes after them.", "structure": {"cell": {"a": 4.171, "c": 51.133}, "sites": [["Cd", "3a", 0, 0, 0], ["Cd", "3a", 0, 0, 0.1965], ["Cd", "3a", 0, 0, 0.3987], ["Cd", "3a", 0, 0, 0.5955], ["Cd", "3a", 0, 0, 0.7976], ["Se", "3a", 0, 0, 0.6471], ["S", "3a", 0, 0, 0.0494], ["S", "3a", 0, 0, 0.2461], ["S", "3a", 0, 0, 0.4483], ["S", "3a", 0, 0, 0.8472]], "relaxed_in": "r²SCAN+rVV10", "starting_structure": "a calculated one from the Alexandria database"}, "values": {"host_band_gap_eV": 1.71, "stable_charges": null, "transition_levels": [{"charges": "+2/-1", "above_valence_band_eV": null, "below_conduction_band_eV": null}]}, "ground_state": {"method": "r²SCAN+rVV10", "program": "our DFT code", "energy_above_hull_meV_per_atom": 7, "magnetic_order": "none"}, "notes_on_the_results": {"notes": ["Charges from +3 to −1 were calculated, in a supercell of 70 atoms whose images lie 11.0 Å apart. There, at one k-point, VASP relaxed 18 defect structures with PBEsol, and then, with r²SCAN+rVV10, the best at each charge that the defect held. A relaxation stops, often at its first step in the second functional, once it is predicted to gain under 4 meV more in the first or 8 meV in the second, and that gain is counted. One that runs out of steps may have up to 50 meV left. The size correction (after Kumagai and Oba) uses a static permittivity of 9.1 to 9.2 by axis. Of three sites it is on the one that is lowest at a charge of −1, by 0.01 and 0.01 eV in PBEsol. Its other charges were started only there, and on another site its levels may differ. Of the four sites that S has, only three were calculated.", "VASP then ran HSE06 on five of the defect's structures and on the perfect cell, with the atoms held. Those are the states that were stable in r²SCAN or might become so, and the hybrid hasn't tested any other charge. The valence-band top is the perfect cell's highest level, moved by r²SCAN's step from its k-point to the true top, and the gap of 1.7 eV is HSE06's by our DFT code.", "As the Fermi level rises through the gap, the defect's charge seems to go from +2 to −1. (+2/−1) isn't settled: at a charge of 0, the study in r²SCAN traps its hole, and the hybrid binds it less than that study does, and by under 0.6 eV if at all, on a structure from that study. Whatever that state's energy, the charges +1 and −1 cross 0.28 eV above the valence-band top and 1.43 eV below the conduction-band bottom, so the acceptor level is at least that deep. The charge of +2 may not be stable at all, since the state at a charge of 0 may lie lower.", "Counting from the valence-band top, the study from r²SCAN+rVV10's energies, in the same gap, has (0/−1) at 0.34 eV.", "At a charge of −1, it has 4 Cd at 2.17 Å, where S had 4 Cd at 2.54 Å. At a charge of +2, with one unpaired electron and 89% of the atoms' spin on one N and one S, it has 1 S at 1.67 Å and 3 Cd at 2.34 to 2.41 Å, where S had 4 Cd at 2.54 Å, and lies 1.4 Å off the site, and one S atom has moved 1.3 Å towards the defect's site.", "The study in r²SCAN traps a hole 0.34 eV from the valence-band top, at a charge of 0. Methods can differ by half an eV or more on such a carrier, even on one structure.", "These further numbers aren't settled. A state at a charge of 0 isn't counted, since a carrier is bound less than in the study in r²SCAN. If it is counted, then by HSE06's own states, at +2, +1, 0 and −1, the metastable (0/−1) lies 0.24 eV above the valence-band top, and (+2/−1) lies 0.29 eV above the valence-band top.", "No starting structure put a second hole into the first one's distortion, so a state with two may lie lower than any here, which would deepen its level or add one."]}, "run_times": {"this_property": ["Our DFT code, r²SCAN single point, 2 runs (10 atoms): 5 s (49 k-points) and 12 s (196 k-points) on 4 vCPUs (Intel Xeon).", "Our DFT code, r²SCAN single point with band energies, 3 runs (10 atoms): from 11 s (100 k-points, bands at 4 k-points) to 26 s (49 k-points, bands at 3 k-points) on 4 vCPUs (Intel Xeon), summing to 53 s.", "Our DFT code, HSE06 single point (10 atoms, 100 k-points): 60 s on 16 vCPUs (Intel Xeon).", "Our DFT code, r²SCAN DFPT Γ-point phonons, permittivity and Born charges with their ground state (10 atoms, 121 k-points, 864-point k-mesh for the field's response in a reduced basis): 24 min on 16 vCPUs (Intel Xeon).", "pydefect, finite-size charge corrections, 25 runs: 2 to 5 s each on 4 vCPUs (Intel Xeon), summing to 73 s.", "Its runs, timed or not, include those on the perfect crystal, and the semilocal search for the defect's structures."]}}